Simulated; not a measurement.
{"formula": "BaAl2Te4", "space_group": "P4/nbm", "property": "point defect", "of": {"defect": "K on Ba's site"}, "method": {"name": "HSE06 supercell at one k-point, with the atoms held where r²SCAN+rVV10 left them after a search in PBEsol, and corrected for its size", "program": "VASP 6.6.1, with our DFT code for the band gap and the permittivities, and pydefect 0.10.1 for the correction", "known_error": "Only two deep acceptors' levels were checked, which were 0.06 and 0.13 eV deeper than measured; it binds localised holes less deeply than our study in r²SCAN, by up to 2 eV in the widest gaps."}, "notes": ["Charges from +1 to −1 were calculated, in a supercell of 56 atoms whose images lie 13.4 Å apart. There, at one mean-value k-point, away from Γ, VASP relaxed eight defect structures with PBEsol, and then, with r²SCAN+rVV10, the best at each charge that the defect held. A relaxation stops, often at its first step in the second functional, once it is predicted to gain under 4 meV more in the first or 8 meV in the second, and that gain is counted. One that runs out of steps may have up to 50 meV left. The size correction (after Kumagai and Oba) uses a static permittivity of 8.7 to 10.6 by axis.", "Only the nearest neighbours are listed, so longer bonds may be left out.", "A shallow level's depth isn't the hybrid's own, since the model takes its mass and permittivity from the study in r²SCAN.", "The remaining notes are on the crystal's structure and ground state.", "The gap in r²SCAN+rVV10 is typically 20 to 30% too narrow, by our tests.", "With spin–orbit coupling a gap in r²SCAN+rVV10 is usually too narrow, so it needn't be nearer the real one than the gap without."], "caution": "Some of these results are doubtful; see the notes after them.", "values": {"host_band_gap_eV": 2.25, "stable_charges": [0, -1], "further_charges_may_be_stable": true, "transition_levels": [{"charges": "0/-1", "above_valence_band_eV": 0.09, "below_conduction_band_eV": 2.17, "kind": "shallow acceptor"}]}, "structure": {"origin_choice": 2, "cell": {"a": 8.551, "c": 6.709}, "sites": [["Ba", "2a", 0.25, 0.25, 0], ["Al", "2c", 0.75, 0.25, 0], ["Al", "2d", 0.75, 0.25, 0.5], ["Te", "8m", 0.0821, 0.9179, 0.2513]], "relaxed_in": "r²SCAN+rVV10", "starting_structure": "a measured one from the Crystallography Open Database"}, "ground_state": {"method": "r²SCAN+rVV10", "program": "our DFT code", "energy_above_hull_meV_per_atom": 0, "magnetic_order": "none"}, "notes_on_the_results": {"notes": ["VASP then ran HSE06 on two of the defect's structures and on the perfect cell, with the atoms held. Those are the states that were stable in r²SCAN or might become so, and the hybrid hasn't tested any other charge. The valence-band top is the perfect cell's highest level, moved by r²SCAN's step from its k-point to the true top, and the gap of 2.3 eV is HSE06's by our DFT code. These values leave out spin–orbit coupling, which narrows the ground state's gap by 0.24 eV.", "As the Fermi level rises through the gap, the defect's charge goes from 0 to −1. (0/−1) is shallow: no deeper state of its hole was found, and a hydrogen-like model with a calculated band mass of 0.54 free-electron masses binds it by roughly 0.086 eV. No positive state was found to be stable in the gap (but no starting structure put a second hole into the first one's distortion).", "Counting from the valence-band top, the study from r²SCAN+rVV10's energies, in the same gap, has (0/−1) at 0.17 eV. That study's energy at a charge of 0 isn't plain r²SCAN's, whose self-interaction tends to spread a carrier. The trapped hole's energy is taken from its orbital, as calculated in the same structure without that carrier.", "At a charge of −1, it has 8 Te at 3.60 Å and 4 Al at 4.26 Å, where Ba had 8 Te at 3.60 Å and 4 Al at 4.28 Å.", "At a charge of 0, HSE06 leaves a force of 0.9 eV/Å, net of any in the perfect cell, on an atom of a localised state that misses being stable by 0.16 eV, so that state might gain up to some tenths of an eV by relaxing."]}, "run_times": {"this_property": ["Our DFT code, r²SCAN single point, 2 runs (14 atoms): 11 s (24 k-points) and 13 s (72 k-points) on 4 vCPUs (AMD EPYC).", "Our DFT code, r²SCAN single point with band energies (14 atoms, 24 k-points, bands at 34 k-points): 9 s on 16 vCPUs (AMD EPYC).", "Our DFT code, r²SCAN single point with band energies, 2 runs (14 atoms): 11 s (54 k-points, bands at 4 k-points) and 12 s (24 k-points, bands at 11 k-points) on 4 vCPUs (AMD EPYC).", "Our DFT code, HSE06 single point with band energies (14 atoms, 36 k-points, bands at 1 k-point): 1.8 min on 16 vCPUs (Intel Xeon).", "Our DFT code, r²SCAN DFPT Γ-point phonons, permittivity and Born charges with their ground state (14 atoms, 36 k-points, further k-points of its own for the field's response): 14 min on 4 vCPUs (AMD EPYC 7R32).", "pydefect, finite-size charge corrections, 11 runs: 2 to 3 s each on 4 vCPUs (Intel Xeon), summing to 24 s.", "Its runs, timed or not, include those on the perfect crystal, and the semilocal search for the defect's structures."]}}